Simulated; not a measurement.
{"material": "amorphous SiO₂/largely crystalline HfO₂ with an oxide layer of Dy, at 3.6×10¹⁴ cations/cm²", "family": "thinner and thicker dipole layers between amorphous silica and largely crystalline hafnia", "design": {"dopant": "Dy", "codopant": null, "share": 50, "cations": 4}, "added_cations_1e14_per_cm2": {"Dy": 3.63}, "method": "Learned potentials made this structure. NEP89 quenched the two films, and PET-MAD relaxed them, and then, with every mass set to 25 u, melted the middle of the stack at 5000 K, held it at 3200 K for 4.5 ps, cooled it to 1400 K in 9 ps and then to 100 K, and relaxed it. r²SCAN in our DFT code at 500 eV (PAW, Γ point, dipole correction) then relaxed it for up to 12 steps, towards 0.12 eV/Å. Atoms tagged 0 stayed where the potentials put them, and those tagged 2 moved as one body. The undoped stacks' and crystalline oxides' values were calculated beforehand in our DFT code, with the same PAW files. A threshold shift is the vacuum step of a blank, which is the same stack with a layer of HfO₂, less this stack's. The learned potential is poor for open 4f shells, so it melted Y in place of Dy, and only the DFT relaxation tells the two apart. There Dy is trivalent, with its 4f electrons held in the core, so their levels are left out of the gap. The blank's layer has as many cations as this one. What HSE06 adds to the blank is taken from a blank with eight. No cell was tested for whether bonds still join the silica to the hafnia.", "check_against_measurements": "At this dose the method failed its check. With La, Al and Y, mean shifts from the blank were 0.165 V off, where predicting no shift gives 0.166, though the three came out in the measured order. From the stack with no layer, which wasn't the check's zero, they were 0.05 V off. The measured values were interpolated or scaled from other doses, and the other elements and quantities are unchecked at this one. Measured with Dy alone, in other stacks: about −0.25 V from a 1 nm cap, of which an unknown share reached the interface (Van Elshocht et al., Journal of Vacuum Science and Technology B 27, 209, 2009).", "limits": "There is no silicon channel, gate metal or fixed charge, and the layer was put at the interface by hand. The potentials have no explicit long-range electrostatics. PET-MAD's energies favour large dipoles more than r²SCAN's do, so it probably exaggerates differences between layers. The slab's free faces can set its gap. The melt's height is fixed by an assumed volume for each oxide, which the added thickness mostly repeats.", "note": "This is one small glass. Its step scatters from glass to glass by 0.6 to 1.2 V, depending on the layer, so only the mean of many is a prediction. A state's shares are as our DFT code divides it among the atoms, and another division would give other shares.", "caution": "Some of these results are doubtful; see the notes after them.", "zero_of_the_shifts": "The blank only adds HfO₂ to HfO₂, which should shift nothing, yet its vacuum step lies 0.21 ± 0.05 V from that of the stack with no layer, for an unknown cause. So the zero of these shifts is unsure by about that much, and those from the blank were mostly more negative than the measured ones. This layer's mean shift is negative from the blank and positive from the stack with no layer, so the calculation doesn't show which way it moves a threshold.", "threshold_shift_of_all_cells_V": {"mean": -0.096, "standard_error": 0.072, "cells": 127, "mean_from_the_stack_with_no_layer": 0.116}, "r2SCAN": {"vacuum_step_hafnia_less_silica_eV": -1.404, "slab_gap_eV": 4.177, "highest_filled_state_shares": {"O": 0.96, "Si": 0.0, "Hf": 0.04, "Dy": 0.0}, "lowest_empty_state_shares": {"O": 0.48, "Si": 0.01, "Hf": 0.5, "Dy": 0.02}, "threshold_shift_V": -0.209, "largest_force_left_eV_per_angstrom": 0.071, "dopants": {"Dy": {"effective_coordination_number": 5.02, "oxygen_bond_angstrom": 2.255, "share_of_its_oxygens_on_Si": 0.69, "share_of_its_oxygens_on_Hf": 0.56}}, "Si_O_Si_bridges": 41, "oxygens_on_one_Si": 14, "O_O_bonds": 0}, "structure_from_the_learned_potentials": {"cell_angstrom": [10.5, 10.5, 28.0], "elements": "O O O O O O Si O O O O Si O Si O O O O O O Si Si O O O Si O O Si Si O O Si O O O Si Si O O O Si O Si O Si O O O O O Si Si Si O O Si Si O Si O Si O Si O O O Si O O O Si O Hf Hf O O Hf O Hf Hf O O Hf O O Hf O O O O O Hf Hf Hf O O O O O O Hf O Hf O O O Hf O Hf O Hf Hf Hf O O Hf O O O O O O Hf O O O O O O O O Hf O O O Hf Hf O O Hf Hf O O O O Dy O O Dy O Dy Dy O", "tags": "0111001010010010101010111001010000101100101101000110011100100100110111011222112211222222211111112221222212221112211111212111122211211221212221111111111111", "positions_angstrom": [[5.513, 0.102, 5.597], [9.505, 0.767, 9.837], [0.023, 6.198, 12.755], [6.569, 7.076, 10.165], [1.048, 9.253, 6.36], [4.401, 6.578, 8.485], [4.344, 3.589, 9.744], [0.268, 1.223, 5.555], [6.796, 2.284, 11.988], [9.171, 1.807, 7.542], [7.974, 6.078, 5.427], [7.97, 1.645, 12.908], [6.774, 4.021, 6.406], [9.333, 6.546, 8.169], [4.557, 2.213, 10.62], [2.059, 8.61, 8.674], [8.73, 8.904, 10.351], [5.366, 3.629, 8.487], [9.155, 6.507, 9.794], [2.837, 3.448, 9.047], [5.257, 7.592, 9.379], [8.251, 4.642, 6.206], [4.551, 4.797, 10.773], [0.962, 3.766, 14.033], [9.186, 2.713, 13.032], [6.03, 10.327, 8.611], [4.247, 4.987, 6.443], [6.247, 0.262, 10.162], [10.263, 1.562, 8.694], [2.555, 8.42, 10.239], [8.074, 7.434, 7.614], [4.642, 2.486, 6.188], [9.298, 1.867, 5.922], [9.106, 3.44, 5.484], [0.213, 10.238, 11.874], [2.879, 0.58, 6.096], [5.637, 1.28, 11.333], [1.372, 5.932, 11.938], [4.71, 0.629, 8.07], [7.489, 8.835, 5.5], [5.159, 0.418, 12.622], [4.408, 0.924, 6.48], [1.736, 7.244, 10.994], [1.705, 0.453, 11.807], [7.22, 0.104, 7.557], [9.994, 3.228, 14.368], [5.75, 8.758, 8.374], [9.016, 5.047, 7.595], [2.831, 7.26, 6.54], [1.696, 1.918, 11.076], [2.509, 9.892, 10.879], [1.318, 0.357, 6.476], [1.547, 7.996, 7.266], [1.574, 3.257, 10.122], [7.642, 0.929, 14.321], [1.362, 4.604, 10.991], [7.268, 7.373, 6.181], [4.265, 6.544, 6.863], [8.241, 0.218, 12.1], [5.257, 3.793, 6.875], [1.049, 0.831, 8.013], [5.88, 5.256, 15.244], [5.643, 7.14, 6.221], [7.098, 10.354, 5.945], [6.8, 5.648, 13.985], [4.16, 8.034, 10.495], [0.276, 7.023, 7.549], [9.349, 10.226, 11.021], [9.824, 2.005, 15.475], [0.245, 2.999, 9.246], [8.124, 0.929, 5.283], [8.113, 7.429, 10.662], [7.595, 2.466, 17.972], [0.402, 1.85, 22.286], [0.403, 7.105, 22.284], [5.655, 3.003, 22.708], [4.98, 7.78, 13.719], [5.657, 3.368, 17.692], [9.156, 8.254, 22.709], [9.154, 9.69, 21.18], [0.5, 0.473, 18.546], [9.143, 10.286, 19.078], [2.148, 8.252, 22.71], [7.402, 7.106, 22.289], [7.402, 0.601, 20.699], [3.902, 0.6, 20.697], [2.153, 4.439, 21.187], [5.653, 8.254, 22.717], [9.153, 5.812, 22.658], [5.611, 4.747, 19.083], [2.887, 2.8, 15.628], [3.118, 9.824, 16.37], [4.456, 8.109, 15.657], [2.419, 4.82, 14.941], [7.297, 0.498, 18.559], [2.199, 6.886, 18.613], [7.406, 3.327, 20.893], [3.903, 5.852, 20.702], [0.406, 5.843, 20.705], [5.378, 9.835, 15.214], [0.404, 3.318, 20.895], [3.902, 7.103, 22.289], [5.65, 0.563, 22.654], [2.152, 9.688, 21.179], [0.291, 9.969, 16.763], [0.403, 8.567, 20.886], [2.155, 5.81, 22.659], [5.654, 4.443, 21.183], [5.569, 6.481, 16.289], [3.899, 10.326, 18.289], [2.608, 7.046, 15.717], [5.652, 9.691, 21.185], [9.156, 4.441, 21.186], [9.153, 3.432, 17.096], [0.027, 7.241, 17.312], [9.298, 4.655, 18.652], [2.198, 3.136, 17.522], [5.728, 9.864, 19.079], [2.151, 3.0, 22.715], [9.201, 4.421, 15.217], [3.903, 3.326, 20.898], [5.077, 1.471, 17.722], [0.157, 2.36, 17.916], [4.068, 6.151, 18.541], [2.071, 4.41, 19.113], [9.152, 0.56, 22.653], [3.904, 8.574, 20.9], [0.402, 0.594, 20.701], [6.557, 4.032, 16.085], [2.26, 0.54, 13.302], [7.402, 5.853, 20.705], [2.459, 1.36, 18.354], [1.704, 8.266, 17.153], [9.153, 3.002, 22.712], [5.651, 5.812, 22.657], [7.874, 7.382, 12.248], [7.403, 1.857, 22.282], [0.512, 5.737, 18.498], [7.402, 8.574, 20.898], [2.151, 0.558, 22.651], [3.902, 1.853, 22.283], [9.117, 10.392, 15.521], [2.008, 9.532, 18.934], [7.774, 10.265, 16.83], [1.044, 4.665, 16.701], [4.468, 4.815, 14.505], [3.787, 0.848, 14.671], [3.877, 4.489, 17.281], [8.634, 8.733, 14.567], [4.867, 5.948, 12.52], [4.231, 8.083, 17.823], [8.87, 6.546, 14.004], [6.595, 9.348, 13.465], [2.604, 5.728, 13.033]]}, "structure_after_r2SCAN": {"cell_angstrom": [10.5, 10.5, 28.0], "elements": "O O O O O O Si O O O O Si O Si O O O O O O Si Si O O O Si O O Si Si O O Si O O O Si Si O O O Si O Si O Si O O O O O Si Si Si O O Si Si O Si O Si O Si O O O Si O O O Si O Hf Hf O O Hf O Hf Hf O O Hf O O Hf O O O O O Hf Hf Hf O O O O O O Hf O Hf O O O Hf O Hf O Hf Hf Hf O O Hf O O O O O O Hf O O O O O O O O Hf O O O Hf Hf O O Hf Hf O O O O Dy O O Dy O Dy Dy O", "tags": "0111001010010010101010111001010000101100101101000110011100100100110111011222112211222222211111112221222212221112211111212111122211211221212221111111111111", "positions_angstrom": [[5.513, 0.102, 5.597], [9.497, 0.789, 9.831], [0.132, 6.206, 12.742], [6.565, 7.075, 10.183], [1.048, 9.253, 6.36], [4.401, 6.578, 8.485], [4.338, 3.576, 9.727], [0.268, 1.223, 5.555], [6.872, 2.291, 11.911], [9.171, 1.807, 7.542], [7.974, 6.078, 5.427], [8.068, 1.66, 12.804], [6.774, 4.021, 6.406], [9.333, 6.546, 8.169], [4.575, 2.218, 10.626], [2.059, 8.61, 8.674], [8.742, 8.905, 10.236], [5.366, 3.629, 8.487], [9.152, 6.482, 9.788], [2.837, 3.448, 9.047], [5.261, 7.591, 9.371], [8.251, 4.642, 6.206], [4.545, 4.811, 10.698], [1.13, 3.76, 13.83], [9.326, 2.687, 12.844], [6.03, 10.327, 8.611], [4.247, 4.987, 6.443], [6.258, 0.254, 10.158], [10.263, 1.562, 8.694], [2.578, 8.439, 10.221], [8.074, 7.434, 7.614], [4.642, 2.486, 6.188], [9.298, 1.867, 5.922], [9.106, 3.44, 5.484], [0.249, 10.175, 11.795], [2.879, 0.58, 6.096], [5.681, 1.299, 11.314], [1.457, 5.946, 11.885], [4.71, 0.629, 8.07], [7.489, 8.835, 5.5], [5.232, 0.449, 12.623], [4.408, 0.924, 6.48], [1.737, 7.279, 10.954], [1.723, 0.444, 11.76], [7.22, 0.104, 7.557], [10.167, 3.214, 14.159], [5.75, 8.758, 8.374], [9.016, 5.047, 7.595], [2.831, 7.26, 6.54], [1.687, 1.922, 11.067], [2.57, 9.925, 10.826], [1.318, 0.357, 6.476], [1.547, 7.996, 7.266], [1.571, 3.26, 10.107], [7.784, 0.971, 14.235], [1.38, 4.627, 10.94], [7.268, 7.373, 6.181], [4.265, 6.544, 6.863], [8.276, 0.195, 12.03], [5.257, 3.793, 6.875], [1.049, 0.831, 8.013], [6.041, 5.141, 14.996], [5.643, 7.14, 6.221], [7.098, 10.354, 5.945], [6.943, 5.572, 13.742], [4.174, 8.031, 10.492], [0.276, 7.023, 7.549], [9.376, 10.193, 10.958], [10.073, 1.966, 15.246], [0.241, 3.005, 9.236], [8.124, 0.929, 5.283], [8.131, 7.444, 10.62], [7.733, 2.361, 17.743], [0.579, 1.684, 22.03], [0.58, 6.939, 22.028], [5.832, 2.837, 22.451], [5.116, 7.808, 13.563], [5.8, 3.224, 17.403], [9.333, 8.088, 22.453], [9.33, 9.524, 20.924], [0.66, 0.333, 18.316], [9.313, 10.115, 18.845], [2.324, 8.086, 22.454], [7.579, 6.94, 22.033], [7.579, 0.435, 20.443], [4.079, 0.434, 20.441], [2.33, 4.273, 20.931], [5.83, 8.088, 22.46], [9.33, 5.646, 22.402], [5.734, 4.572, 18.818], [3.044, 2.67, 15.409], [3.256, 9.65, 16.147], [4.646, 8.013, 15.505], [2.604, 4.776, 14.766], [7.486, 0.385, 18.322], [2.325, 6.779, 18.4], [7.583, 3.161, 20.637], [4.08, 5.686, 20.446], [0.583, 5.677, 20.448], [5.588, 9.743, 15.188], [0.581, 3.152, 20.639], [4.079, 6.937, 22.032], [5.827, 0.397, 22.398], [2.328, 9.522, 20.923], [0.47, 9.851, 16.531], [0.579, 8.401, 20.63], [2.332, 5.644, 22.403], [5.831, 4.277, 20.927], [5.775, 6.363, 16.051], [4.073, 10.193, 18.065], [2.788, 6.876, 15.559], [5.829, 9.525, 20.929], [9.333, 4.275, 20.93], [9.319, 3.313, 16.88], [0.173, 7.084, 17.026], [9.476, 4.5, 18.456], [2.345, 2.985, 17.28], [5.914, 9.75, 18.819], [2.328, 2.834, 22.459], [9.333, 4.355, 15.037], [4.08, 3.16, 20.642], [5.182, 1.349, 17.442], [0.298, 2.203, 17.7], [4.176, 5.98, 18.309], [2.296, 4.3, 18.854], [9.328, 0.394, 22.397], [4.08, 8.408, 20.644], [0.579, 0.428, 20.445], [6.681, 3.877, 15.791], [2.261, 0.485, 13.259], [7.578, 5.687, 20.449], [2.611, 1.218, 18.124], [1.838, 8.14, 16.929], [9.33, 2.836, 22.456], [5.828, 5.646, 22.401], [7.96, 7.449, 12.203], [7.58, 1.691, 22.026], [0.674, 5.604, 18.245], [7.579, 8.408, 20.642], [2.328, 0.392, 22.395], [4.078, 1.687, 22.027], [9.351, 10.376, 15.29], [2.173, 9.39, 18.695], [8.037, 10.221, 16.609], [1.158, 4.504, 16.506], [4.622, 4.744, 14.26], [3.892, 0.749, 14.54], [4.009, 4.382, 16.976], [8.781, 8.738, 14.39], [5.003, 5.984, 12.368], [4.405, 7.93, 17.65], [8.969, 6.549, 13.935], [6.741, 9.359, 13.393], [2.738, 5.764, 12.912]]}, "notes_on_the_results": {"known_limit": "Where our DFT code holds a lanthanide's 4f shell in the core, it uses pslibrary's PAW files with an added f projector. That projector was set by agreement with VASP, so a repeat in VASP isn't wholly independent. "}, "run_times": ["melt and quench of 2 cells with the learned potential PET-MAD, 64 runs (154 atoms): 2,453 to 8,651 s each on 4 vCPUs (AMD EPYC, Intel Xeon).", "r²SCAN relaxation in our DFT code, 128 runs (154 atoms): 119 to 1,497 s each on 16 vCPUs (AMD EPYC, Intel Xeon).", "HSE06 single point in our DFT code, 4 runs (154 atoms): 420 to 805 s each on 16 vCPUs (AMD EPYC, Intel Xeon)."]}